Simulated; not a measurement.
{"formula": "ScCo2RuC", "space_group": "P4/mmm", "property": "surface energy and work function", "of": {"face": "(0 0 1)", "terminations": ["Co2C, with ScRu at 2.01 Å beneath it as cut", "ScRu, with Co2C at 2.01 Å beneath it as cut"]}, "method": {"name": "r²SCAN on a slab", "program": "dft", "known_error": "In our r²SCAN tests on four faces of Fe and Ni, work functions were 0.25 to 1.0 eV too low, and Fe's mean surface energy matched measurement; other magnets' are untested."}, "notes": ["The slab was started in the crystal's magnetic order, and no other was tried at the face.", "The surface stress is rough: in our test on one face of a metal, it went from 0.8 to 1.9 N/m with the mesh and the thickness.", "The moments are sizes, for each element's outermost atoms, however deep those lie. Each is within a sphere whose radius is about 0.4 of its atom's shortest bond, so a change in that bond at the face changes the value by that alone.", "The cut breaks 27.2 Co–Ru (2.78 Å), 27.2 Sc–Co (2.78 Å) and 6.8 Ru–C (2.01 Å) bonds per nm², for the two new faces together.", "The slab's two sides differ, so its energy and stress are their means, and any pair of numbers is in the order of the terminations.", "The slab is bare and stoichiometric. A learned potential (PET-OMat) chose its cut and starting positions, from which r²SCAN relaxed it, with its middle held. A reconstruction may have been missed, and no other thickness was tried.", "The remaining notes are on the crystal's structure and ground state.", "r²SCAN puts the magnetic metals Cr, Fe and Co too low in energy beside many of their compounds, so one that has been made can seem unstable, most of all where that element is among its competing phases.", "r²SCAN can give a metal moments that are too large, or that the real one lacks, and can choose the wrong order."], "values": {"mean_surface_energy_J_per_m2": 2.18, "work_function_eV": [4.84, 4.37], "mean_tensile_surface_stress_averaged_over_directions_N_per_m": 2.6, "outer_atoms_move_out_from_slab_middle_A": [{"Co": -0.1, "C": 0.08}, {"Sc": 0.01, "Ru": -0.07}], "moment_within_spheres_of_topmost_atoms_μB": [{"Co": 1.32}, {"Co": 1.14}], "their_moment_within_spheres_in_the_crystal_μB": [{"Co": 1.06}, {"Co": 1.06}]}, "structure": {"cell": {"a": 3.838, "c": 4.029}, "sites": [["Sc", "1a", 0, 0, 0], ["Co", "2e", 0, 0.5, 0.5], ["Ru", "1c", 0.5, 0.5, 0], ["C", "1d", 0.5, 0.5, 0.5]], "relaxed_in": "r²SCAN", "starting_structure": "a calculated one from the Open Quantum Materials Database", "slab": {"atoms": 20, "thickness_A": 16.1, "surface_cell": {"a": 3.84, "b": 3.84, "gamma": 90.0}}}, "ground_state": {"method": "r²SCAN", "program": "dft", "energy_above_hull_meV_per_atom": 55, "magnetic_order": "antiferromagnetic"}, "run_times": {"this_property": ["The learned potential PET-OMat, first guess at the structure, which DFT may not use (10 atoms): 4 s on 4 vCPUs (AMD EPYC).", "The learned potential PET-OMat, screening and relaxations of candidate slabs, 3 runs (at most 96 atoms): from 29 s (1 face) to 2.3 min (12 faces) on 16 vCPUs, summing to 3.2 min.", "r²SCAN relaxation in a fixed cell, 3 runs (spin-polarised, cell with vacuum): from 80 s (20 atoms, 100 k-points, 5 steps) to 7.5 min (40 atoms, 40 k-points, 7 steps) on 16 vCPUs (Intel Xeon), summing to 12 min.", "r²SCAN single point, 6 runs (spin-polarised): from 29 s (10 atoms, 1,800 k-points) to 3.7 min (30 atoms, 105 k-points, cell with vacuum) on 16 vCPUs, summing to 9.8 min.", "Together these used 6.7 vCPU-hours.", "These runs were for 3 cuts of its faces together."]}}